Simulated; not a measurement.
{"material": "amorphous Mg₀.₇La₀.₃O₁.₁₅ on GaN", "family": "amorphous insulators on GaN and silicon carbide", "design": {"channel": "GaN", "host": "Mg", "guest": "La", "share": 0.3, "nitrogen": 0}, "what": "one periodic stack of amorphous Mg₀.₇La₀.₃O₁.₁₅ and GaN(0001), with two interfaces", "formula": "Ga120La16Mg38H18N120O71", "method": "Quenched from the melt with the learned potential PET-MAD, and partly relaxed in r²SCAN with the channel's inner planes held. The barriers use this stack's line-up, HSE06 edges for the channel, and dielectric-dependent PBE0 edges for the vibrating glass. The channel is two mirrored halves, whose backs are capped with hydrogen and face each other across a gap.", "check_against_measurements": {"summary": "Barriers for holes were compared with 18 photoemission values from three groups, mostly of simple oxides on GaN. A change of insulator within one group's values was 0.63 eV off, against 1.03 eV for predicting no change, but among the metal oxides alone it was hardly better than predicting no change. Barriers for electrons failed the same check (1.6 eV off, no better than no change), and oxynitrides, the interface's own dipole and the other properties are unchecked.", "properties": {"barrier for holes": {"bar": "missed, with an error in a change of 0.63 eV, where 0.5 was allowed and predicting no change gives 1.03", "least_change_taken_as_resolved": "0.65 eV"}}, "failed": {"barrier for electrons": "an error in a change of 1.63 eV, against a bar of 0.50 and 1.60 for predicting no change"}}, "known_limit": "Against 12 measured cases on GaN and SiC, ten of this method's conduction edges were within about 0.8 eV, as often high as low. MgO's was about 3 eV too low, and that of an oxide of Al and Ti 1.5 eV too high. So a change in the barrier for electrons between insulators was no better than predicting none.", "caveats": ["By our own rule, a cell is partly crystallised if its cations' strongest Bragg peak is over half a perfect crystal's. Glassy ones have 0.15 to 0.4 of it, and some lie between.", "The hybrid's gaps of these glasses can miss those of real films by about 2 eV either way. Silica's is 9.9 eV against a measured 8.9 (Afanas'ev and Stesmans, 2000), and MgO's barriers on GaN are 2.3 eV for holes and 0.1 for electrons, against a measured 1.2 and 2.8 (Supardan and colleagues, 2019)."], "why_null": "On GaN, this method put the conduction edge about 3 eV too low for MgO, and 1.5 eV too high for an oxide of Al and Ti, so it gives no barrier for electrons for insulators like those.", "against_photoemission": "This very pair wasn't compared. In the check's MgO on GaN, the insulator's conduction edge over the channel's valence edge is 2.91 eV below one group's measured value, and the barrier for holes is 1.12 eV above one group's measured value. This design may miss by another amount.", "quench_ps": 13.8, "partly_crystallised": false, "strongest_bragg_peak_of_the_cations": 0.333, "barriers_ev": {"electrons": null, "holes": 1.546}, "r2scan_gap_at_one_k_point_ev": 2.383, "largest_force_left_ev_angstrom": 0.088, "structure_from_learned_potential": {"lattice_angstrom": [[9.567, 5.524, 0.0], [-9.567, 5.524, 0.0], [0.0, 0.0, 45.738]], "sites_fractional": [["Ga", 0.0091, 0.5085, 0.6138], ["Ga", 0.1722, 0.8404, 0.612], ["Ga", 0.003, 0.0027, 0.6134], ["Ga", 0.1679, 0.3361, 0.6146], ["Ga", 0.3368, 0.6702, 0.6134], ["Ga", 0.338, 0.1729, 0.614], ["Ga", 0.5036, 0.5055, 0.6126], ["Ga", 0.6688, 0.8377, 0.6121], ["Ga", 0.5042, 0.0093, 0.6127], ["Ga", 0.6674, 0.338, 0.6146], ["Ga", 0.8375, 0.6674, 0.613], ["Ga", 0.8369, 0.1671, 0.6139], ["N", 0.1719, 0.673, 0.5989], ["N", 0.338, 0.008, 0.5988], ["N", 0.1691, 0.1696, 0.6], ["N", 0.3345, 0.5027, 0.5994], ["N", 0.5023, 0.8393, 0.5993], ["N", 0.5032, 0.3374, 0.5994], ["N", 0.6717, 0.6712, 0.5991], ["N", 0.8376, 0.0034, 0.5991], ["N", 0.673, 0.1739, 0.6001], ["N", 0.8374, 0.501, 0.6001], ["N", 0.0024, 0.8357, 0.5993], ["N", 0.0015, 0.3365, 0.6004], ["Ga", 0.1674, 0.6672, 0.5565], ["Ga", 0.3341, 0.0014, 0.5564], ["Ga", 0.1672, 0.1672, 0.5571], ["Ga", 0.3332, 0.5001, 0.5568], ["Ga", 0.4999, 0.8339, 0.5566], ["Ga", 0.5004, 0.3335, 0.5568], ["Ga", 0.6674, 0.6671, 0.5565], ["Ga", 0.8342, 0.0007, 0.5565], ["Ga", 0.6678, 0.168, 0.557], ["Ga", 0.8338, 0.4997, 0.557], ["Ga", 0.0001, 0.8336, 0.5566], ["Ga", 0.0003, 0.3337, 0.5572], ["N", 0.0, 0.5, 0.5427], ["N", 0.1667, 0.8333, 0.5427], ["N", 0.0, 0.0, 0.5427], ["N", 0.1667, 0.3333, 0.5427], ["N", 0.3333, 0.6667, 0.5427], ["N", 0.3333, 0.1667, 0.5427], ["N", 0.5, 0.5, 0.5427], ["N", 0.6667, 0.8333, 0.5427], ["N", 0.5, 0.0, 0.5427], ["N", 0.6667, 0.3333, 0.5427], ["N", 0.8333, 0.6667, 0.5427], ["N", 0.8333, 0.1667, 0.5427], ["Ga", 0.0, 0.5, 0.4999], ["Ga", 0.1667, 0.8333, 0.4999], ["Ga", 0.0, 0.0, 0.4999], ["Ga", 0.1667, 0.3333, 0.4999], ["Ga", 0.3333, 0.6667, 0.4999], ["Ga", 0.3333, 0.1667, 0.4999], ["Ga", 0.5, 0.5, 0.4999], ["Ga", 0.6667, 0.8333, 0.4999], ["Ga", 0.5, 0.0, 0.4999], ["Ga", 0.6667, 0.3333, 0.4999], ["Ga", 0.8333, 0.6667, 0.4999], ["Ga", 0.8333, 0.1667, 0.4999], ["N", 0.1667, 0.6667, 0.4859], ["N", 0.3333, 1.0, 0.4859], ["N", 0.1667, 0.1667, 0.4859], ["N", 0.3333, 0.5, 0.4859], ["N", 0.5, 0.8333, 0.4859], ["N", 0.5, 0.3333, 0.4859], ["N", 0.6667, 0.6667, 0.4859], ["N", 0.8333, 1.0, 0.4859], ["N", 0.6667, 0.1667, 0.4859], ["N", 0.8333, 0.5, 0.4859], ["N", 0.0, 0.8333, 0.4859], ["N", 1.0, 0.3333, 0.4859], ["Ga", 0.1667, 0.6667, 0.4431], ["Ga", 0.3333, 1.0, 0.4431], ["Ga", 0.1667, 0.1667, 0.4431], ["Ga", 0.3333, 0.5, 0.4431], ["Ga", 0.5, 0.8333, 0.4431], ["Ga", 0.5, 0.3333, 0.4431], ["Ga", 0.6667, 0.6667, 0.4431], ["Ga", 0.8333, 1.0, 0.4431], ["Ga", 0.6667, 0.1667, 0.4431], ["Ga", 0.8333, 0.5, 0.4431], ["Ga", 0.0, 0.8333, 0.4431], ["Ga", 1.0, 0.3333, 0.4431], ["N", 0.0, 0.5, 0.4291], ["N", 0.1667, 0.8333, 0.4291], ["N", 0.0, 0.0, 0.4291], ["N", 0.1667, 0.3333, 0.4291], ["N", 0.3333, 0.6667, 0.4291], ["N", 0.3333, 0.1667, 0.4291], ["N", 0.5, 0.5, 0.4291], ["N", 0.6667, 0.8333, 0.4291], ["N", 0.5, 0.0, 0.4291], ["N", 0.6667, 0.3333, 0.4291], ["N", 0.8333, 0.6667, 0.4291], ["N", 0.8333, 0.1667, 0.4291], ["Ga", 0.0, 0.5, 0.3863], ["Ga", 0.1667, 0.8333, 0.3863], ["Ga", 0.0, 0.0, 0.3863], ["Ga", 0.1667, 0.3333, 0.3863], ["Ga", 0.3333, 0.6667, 0.3863], ["Ga", 0.3333, 0.1667, 0.3863], ["Ga", 0.5, 0.5, 0.3863], ["Ga", 0.6667, 0.8333, 0.3863], ["Ga", 0.5, 0.0, 0.3863], ["Ga", 0.6667, 0.3333, 0.3863], ["Ga", 0.8333, 0.6667, 0.3863], ["Ga", 0.8333, 0.1667, 0.3863], ["N", 0.1667, 0.6667, 0.3723], ["N", 0.3333, 1.0, 0.3723], ["N", 0.1667, 0.1667, 0.3723], ["N", 0.3333, 0.5, 0.3723], ["N", 0.5, 0.8333, 0.3723], ["N", 0.5, 0.3333, 0.3723], ["N", 0.6667, 0.6667, 0.3723], ["N", 0.8333, 1.0, 0.3723], ["N", 0.6667, 0.1667, 0.3723], ["N", 0.8333, 0.5, 0.3723], ["N", 0.0, 0.8333, 0.3723], ["N", 1.0, 0.3333, 0.3723], ["H", 0.3333, 1.0, 0.35], ["H", 0.1667, 0.1667, 0.35], ["H", 0.3333, 0.5, 0.35], ["H", 0.5, 0.8333, 0.35], ["H", 0.6667, 0.6667, 0.35], ["H", 0.6667, 0.1667, 0.35], ["H", 0.8333, 0.5, 0.35], ["H", 0.0, 0.8333, 0.35], ["H", 1.0, 0.3333, 0.35], ["Ga", 0.9953, 0.4958, 0.9977], ["Ga", 0.1674, 0.8277, 0.0029], ["Ga", 0.0026, 0.998, 0.0019], ["Ga", 0.1686, 0.3307, 0.9991], ["Ga", 0.3327, 0.6593, 0.0004], ["Ga", 0.3348, 0.1624, 0.0015], ["Ga", 0.5031, 0.4945, 0.999], ["Ga", 0.6704, 0.8358, 0.0003], ["Ga", 0.4976, 0.9942, 0.0014], ["Ga", 0.6643, 0.3264, 0.999], ["Ga", 0.8351, 0.6664, 0.0004], ["Ga", 0.8348, 0.1646, 0.998], ["N", 0.164, 0.6571, 0.0141], ["N", 0.3334, 0.996, 0.0157], ["N", 0.1689, 0.1661, 0.0145], ["N", 0.3363, 0.4944, 0.0133], ["N", 0.4997, 0.8277, 0.0143], ["N", 0.5016, 0.3302, 0.0142], ["N", 0.6666, 0.6654, 0.0133], ["N", 0.8362, 0.0015, 0.0143], ["N", 0.6682, 0.1626, 0.0133], ["N", 0.8305, 0.496, 0.0133], ["N", 0.0003, 0.8303, 0.0152], ["N", 0.0003, 0.3319, 0.0125], ["Ga", 0.166, 0.6644, 0.0568], ["Ga", 0.3336, 0.9998, 0.0577], ["Ga", 0.1672, 0.1672, 0.057], ["Ga", 0.3339, 0.499, 0.0564], ["Ga", 0.4999, 0.8324, 0.0569], ["Ga", 0.5007, 0.3334, 0.0568], ["Ga", 0.6664, 0.6664, 0.0564], ["Ga", 0.8336, 0.0008, 0.0568], ["Ga", 0.6675, 0.1666, 0.0564], ["Ga", 0.8333, 0.4993, 0.0562], ["Ga", 0.9997, 0.8328, 0.0575], ["Ga", 1.0, 0.3333, 0.0558], ["N", 0.0, 0.5, 0.0708], ["N", 0.1667, 0.8333, 0.0708], ["N", 0.0, 0.0, 0.0708], ["N", 0.1667, 0.3333, 0.0708], ["N", 0.3333, 0.6667, 0.0708], ["N", 0.3333, 0.1667, 0.0708], ["N", 0.5, 0.5, 0.0708], ["N", 0.6667, 0.8333, 0.0708], ["N", 0.5, 0.0, 0.0708], ["N", 0.6667, 0.3333, 0.0708], ["N", 0.8333, 0.6667, 0.0708], ["N", 0.8333, 0.1667, 0.0708], ["Ga", 0.0, 0.5, 0.1136], ["Ga", 0.1667, 0.8333, 0.1136], ["Ga", 0.0, 0.0, 0.1136], ["Ga", 0.1667, 0.3333, 0.1136], ["Ga", 0.3333, 0.6667, 0.1136], ["Ga", 0.3333, 0.1667, 0.1136], ["Ga", 0.5, 0.5, 0.1136], ["Ga", 0.6667, 0.8333, 0.1136], ["Ga", 0.5, 0.0, 0.1136], ["Ga", 0.6667, 0.3333, 0.1136], ["Ga", 0.8333, 0.6667, 0.1136], ["Ga", 0.8333, 0.1667, 0.1136], ["N", 0.1667, 0.6667, 0.1276], ["N", 0.3333, 1.0, 0.1276], ["N", 0.1667, 0.1667, 0.1276], ["N", 0.3333, 0.5, 0.1276], ["N", 0.5, 0.8333, 0.1276], ["N", 0.5, 0.3333, 0.1276], ["N", 0.6667, 0.6667, 0.1276], ["N", 0.8333, 1.0, 0.1276], ["N", 0.6667, 0.1667, 0.1276], ["N", 0.8333, 0.5, 0.1276], ["N", 0.0, 0.8333, 0.1276], ["N", 1.0, 0.3333, 0.1276], ["Ga", 0.1667, 0.6667, 0.1704], ["Ga", 0.3333, 1.0, 0.1704], ["Ga", 0.1667, 0.1667, 0.1704], ["Ga", 0.3333, 0.5, 0.1704], ["Ga", 0.5, 0.8333, 0.1704], ["Ga", 0.5, 0.3333, 0.1704], ["Ga", 0.6667, 0.6667, 0.1704], ["Ga", 0.8333, 1.0, 0.1704], ["Ga", 0.6667, 0.1667, 0.1704], ["Ga", 0.8333, 0.5, 0.1704], ["Ga", 0.0, 0.8333, 0.1704], ["Ga", 1.0, 0.3333, 0.1704], ["N", 0.0, 0.5, 0.1843], ["N", 0.1667, 0.8333, 0.1843], ["N", 0.0, 0.0, 0.1843], ["N", 0.1667, 0.3333, 0.1843], ["N", 0.3333, 0.6667, 0.1843], ["N", 0.3333, 0.1667, 0.1843], ["N", 0.5, 0.5, 0.1843], ["N", 0.6667, 0.8333, 0.1843], ["N", 0.5, 0.0, 0.1843], ["N", 0.6667, 0.3333, 0.1843], ["N", 0.8333, 0.6667, 0.1843], ["N", 0.8333, 0.1667, 0.1843], ["Ga", 0.0, 0.5, 0.2271], ["Ga", 0.1667, 0.8333, 0.2271], ["Ga", 0.0, 0.0, 0.2271], ["Ga", 0.1667, 0.3333, 0.2271], ["Ga", 0.3333, 0.6667, 0.2271], ["Ga", 0.3333, 0.1667, 0.2271], ["Ga", 0.5, 0.5, 0.2271], ["Ga", 0.6667, 0.8333, 0.2271], ["Ga", 0.5, 0.0, 0.2271], ["Ga", 0.6667, 0.3333, 0.2271], ["Ga", 0.8333, 0.6667, 0.2271], ["Ga", 0.8333, 0.1667, 0.2271], ["N", 0.1667, 0.6667, 0.2411], ["N", 0.3333, 1.0, 0.2411], ["N", 0.1667, 0.1667, 0.2411], ["N", 0.3333, 0.5, 0.2411], ["N", 0.5, 0.8333, 0.2411], ["N", 0.5, 0.3333, 0.2411], ["N", 0.6667, 0.6667, 0.2411], ["N", 0.8333, 1.0, 0.2411], ["N", 0.6667, 0.1667, 0.2411], ["N", 0.8333, 0.5, 0.2411], ["N", 0.0, 0.8333, 0.2411], ["N", 1.0, 0.3333, 0.2411], ["H", 0.3333, 1.0, 0.2634], ["H", 0.1667, 0.1667, 0.2634], ["H", 0.3333, 0.5, 0.2634], ["H", 0.5, 0.8333, 0.2634], ["H", 0.6667, 0.6667, 0.2634], ["H", 0.6667, 0.1667, 0.2634], ["H", 0.8333, 0.5, 0.2634], ["H", 0.0, 0.8333, 0.2634], ["H", 1.0, 0.3333, 0.2634], ["Mg", 0.7506, 0.5051, 0.7414], ["O", 0.6018, 0.8067, 0.8099], ["Mg", 0.0097, 0.6817, 0.9384], ["O", 0.092, 0.1542, 0.9046], ["La", 0.0382, 0.7116, 0.6875], ["O", 0.7777, 0.5184, 0.9035], ["O", 0.3653, 0.5075, 0.7004], ["La", 0.49, 0.1752, 0.6938], ["O", 0.3104, 0.0401, 0.9089], ["O", 0.7963, 0.4042, 0.7712], ["O", 0.3431, 0.6791, 0.6538], ["O", 0.339, 0.1827, 0.6551], ["Mg", 0.3279, 0.8121, 0.9439], ["Mg", 0.8044, 0.3083, 0.9334], ["Mg", 0.1631, 0.8341, 0.8186], ["Mg", 0.6633, 0.5193, 0.6745], ["Mg", 0.3945, 0.4829, 0.8649], ["O", 0.918, 0.3422, 0.8921], ["La", 0.0026, 0.2097, 0.8596], ["O", 0.84, 0.1644, 0.9561], ["O", 0.2641, 0.1634, 0.7886], ["O", 0.8106, 0.5333, 0.8398], ["Mg", 0.0201, 0.9707, 0.8144], ["O", 0.8398, 0.6622, 0.654], ["O", 0.6918, 0.859, 0.9598], ["Mg", 0.9029, 0.1293, 0.7661], ["O", 0.0337, 0.5274, 0.6544], ["Mg", 0.0042, 0.1513, 0.9432], ["O", 0.0121, 0.9984, 0.9614], ["O", 0.6628, 0.3483, 0.6558], ["O", 0.8402, 0.673, 0.9596], ["Mg", 0.1781, 0.0186, 0.6733], ["La", 0.6132, 0.8171, 0.8633], ["Mg", 0.1389, 0.014, 0.8894], ["Mg", 0.721, 0.373, 0.8126], ["O", 0.1671, 0.337, 0.6548], ["O", 0.1638, 0.3224, 0.9583], ["O", 0.5091, 0.0251, 0.6534], ["Mg", 0.3567, 0.8526, 0.6688], ["O", 0.6542, 0.3151, 0.9581], ["La", 0.3345, 0.2948, 0.9244], ["O", 0.174, 0.6959, 0.9131], ["O", 0.5122, 0.8563, 0.6995], ["La", 0.1367, 0.479, 0.9246], ["O", 0.5886, 0.4048, 0.714], ["O", 0.9996, 0.989, 0.6544], ["O", 0.4582, 0.8615, 0.7603], ["O", 0.3862, 0.4271, 0.7574], ["O", 0.753, 0.0613, 0.853], ["O", 0.3691, 0.9134, 0.8171], ["Mg", 0.6504, 0.994, 0.6713], ["Mg", 0.1858, 0.5783, 0.8314], ["O", 0.0659, 0.8636, 0.786], ["Mg", 0.8586, 0.842, 0.9398], ["O", 0.2924, 0.9429, 0.7064], ["O", 0.193, 0.8633, 0.6521], ["O", 0.4492, 0.3312, 0.8805], ["La", 0.2168, 0.3524, 0.7962], ["La", 0.9894, 0.1359, 0.6924], ["O", 0.4805, 0.8427, 0.909], ["O", 0.8942, 0.5199, 0.716], ["O", 0.996, 0.8867, 0.7093], ["O", 0.9707, 0.4905, 0.9564], ["La", 0.1903, 0.0062, 0.748], ["La", 0.5257, 0.6729, 0.931], ["Mg", 0.7541, 0.0045, 0.8122], ["O", 0.4877, 0.9801, 0.9613], ["Mg", 0.9442, 0.4862, 0.8596], ["La", 0.386, 0.1927, 0.8382], ["O", 0.9626, 0.1074, 0.8053], ["Mg", 0.5091, 0.6827, 0.6758], ["O", 0.8309, 0.1483, 0.6553], ["La", 0.8773, 0.73, 0.8738], ["La", 0.8512, 0.347, 0.6793], ["O", 0.711, 0.646, 0.7559], ["Mg", 0.6874, 0.2259, 0.7518], ["Mg", 0.3384, 0.355, 0.6708], ["O", 0.8264, 0.9899, 0.7346], ["Mg", 0.4497, 0.2997, 0.7699], ["Mg", 0.1974, 0.5152, 0.6778], ["O", 0.0514, 0.3635, 0.7049], ["O", 0.6727, 0.8448, 0.6526], ["O", 0.6804, 0.6916, 0.6987], ["O", 0.2298, 0.5873, 0.7899], ["O", 0.6902, 0.1507, 0.7123], ["O", 0.0255, 0.396, 0.8347], ["O", 0.7455, 0.8069, 0.9036], ["Mg", 0.8117, 0.8072, 0.7302], ["O", 0.5476, 0.3834, 0.8058], ["O", 0.4817, 0.1504, 0.7558], ["Mg", 0.4899, 0.1316, 0.9381], ["O", 0.507, 0.5112, 0.6527], ["Mg", 0.6975, 0.4966, 0.9428], ["O", 0.7095, 0.0963, 0.7779], ["O", 0.1473, 0.9719, 0.848], ["O", 0.3655, 0.6575, 0.8509], ["O", 0.2181, 0.1862, 0.7076], ["Mg", 0.6508, 0.0019, 0.9386], ["Mg", 0.4942, 0.0196, 0.7843], ["O", 0.3311, 0.6503, 0.9598], ["O", 0.8433, 0.8452, 0.8351], ["Mg", 0.6459, 0.4337, 0.8694], ["Mg", 0.5306, 0.5471, 0.7276], ["O", 0.106, 0.6843, 0.8492], ["O", 0.3361, 0.4929, 0.9051], ["O", 0.6264, 0.2557, 0.8479], ["O", 0.073, 0.2972, 0.7563], ["O", 0.1882, 0.6502, 0.7129], ["Mg", 0.4124, 0.7579, 0.7979], ["La", 0.0498, 0.4984, 0.7502], ["Mg", 0.8208, 0.8167, 0.6684], ["Mg", 0.3546, 0.8105, 0.7255], ["Mg", 0.6338, 0.9606, 0.7354], ["Mg", 0.1713, 0.9763, 0.9449], ["O", 0.6438, 0.145, 0.9137], ["O", 0.1697, 0.8194, 0.963], ["Mg", 0.7099, 0.1865, 0.875], ["Mg", 0.237, 0.3622, 0.7273], ["La", 0.3095, 0.8391, 0.877], ["O", 0.0205, 0.8494, 0.9143], ["La", 0.685, 0.643, 0.807], ["O", 0.3364, 0.1469, 0.9615], ["O", 0.6017, 0.5974, 0.8582], ["O", 0.52, 0.4861, 0.9576], ["O", 0.2477, 0.3134, 0.8441]]}, "structure_after_r2scan": {"lattice_angstrom": [[9.567, 5.524, 0.0], [-9.567, 5.524, 0.0], [0.0, 0.0, 45.738]], "sites_fractional": [["Ga", 0.0061, 0.5073, 0.6138], ["Ga", 0.1695, 0.839, 0.6117], ["Ga", 0.001, 0.0021, 0.6132], ["Ga", 0.1657, 0.3351, 0.6144], ["Ga", 0.3344, 0.6695, 0.6134], ["Ga", 0.3357, 0.1719, 0.6142], ["Ga", 0.5007, 0.5044, 0.6128], ["Ga", 0.6666, 0.8371, 0.6124], ["Ga", 0.5017, 0.0084, 0.6128], ["Ga", 0.6645, 0.3373, 0.6147], ["Ga", 0.8348, 0.6668, 0.6132], ["Ga", 0.8345, 0.1663, 0.6141], ["N", 0.1696, 0.6717, 0.5989], ["N", 0.336, 0.0073, 0.5988], ["N", 0.1675, 0.1689, 0.5999], ["N", 0.3324, 0.5022, 0.5993], ["N", 0.5004, 0.8388, 0.5994], ["N", 0.5007, 0.3367, 0.5994], ["N", 0.6691, 0.6706, 0.5992], ["N", 0.8353, 0.0028, 0.5991], ["N", 0.6707, 0.1732, 0.6001], ["N", 0.8348, 0.5005, 0.6001], ["N", 0.0, 0.8348, 0.5992], ["N", 0.9992, 0.3356, 0.6003], ["Ga", 0.1671, 0.6671, 0.5565], ["Ga", 0.334, 0.0015, 0.5565], ["Ga", 0.1671, 0.1672, 0.5571], ["Ga", 0.3329, 0.5001, 0.5569], ["Ga", 0.4997, 0.8339, 0.5568], ["Ga", 0.5001, 0.3335, 0.5569], ["Ga", 0.6671, 0.6671, 0.5567], ["Ga", 0.8338, 0.0006, 0.5566], ["Ga", 0.6676, 0.168, 0.5571], ["Ga", 0.8334, 0.4997, 0.5571], ["Ga", 0.9997, 0.8335, 0.5566], ["Ga", 0.9999, 0.3335, 0.5573], ["N", 0.0, 0.5, 0.5427], ["N", 0.1667, 0.8333, 0.5427], ["N", 0.0, 0.0, 0.5427], ["N", 0.1667, 0.3333, 0.5427], ["N", 0.3333, 0.6667, 0.5427], ["N", 0.3333, 0.1667, 0.5427], ["N", 0.5, 0.5, 0.5427], ["N", 0.6667, 0.8333, 0.5427], ["N", 0.5, 0.0, 0.5427], ["N", 0.6667, 0.3333, 0.5427], ["N", 0.8333, 0.6667, 0.5427], ["N", 0.8333, 0.1667, 0.5427], ["Ga", 0.0, 0.5, 0.4999], ["Ga", 0.1667, 0.8333, 0.4999], ["Ga", 0.0, 0.0, 0.4999], ["Ga", 0.1667, 0.3333, 0.4999], ["Ga", 0.3333, 0.6667, 0.4999], ["Ga", 0.3333, 0.1667, 0.4999], ["Ga", 0.5, 0.5, 0.4999], ["Ga", 0.6667, 0.8333, 0.4999], ["Ga", 0.5, 0.0, 0.4999], ["Ga", 0.6667, 0.3333, 0.4999], ["Ga", 0.8333, 0.6667, 0.4999], ["Ga", 0.8333, 0.1667, 0.4999], ["N", 0.1667, 0.6667, 0.4859], ["N", 0.3333, 1.0, 0.4859], ["N", 0.1667, 0.1667, 0.4859], ["N", 0.3333, 0.5, 0.4859], ["N", 0.5, 0.8333, 0.4859], ["N", 0.5, 0.3333, 0.4859], ["N", 0.6667, 0.6667, 0.4859], ["N", 0.8333, 1.0, 0.4859], ["N", 0.6667, 0.1667, 0.4859], ["N", 0.8333, 0.5, 0.4859], ["N", 0.0, 0.8333, 0.4859], ["N", 1.0, 0.3333, 0.4859], ["Ga", 0.1667, 0.6667, 0.4431], ["Ga", 0.3333, 1.0, 0.4431], ["Ga", 0.1667, 0.1667, 0.4431], ["Ga", 0.3333, 0.5, 0.4431], ["Ga", 0.5, 0.8333, 0.4431], ["Ga", 0.5, 0.3333, 0.4431], ["Ga", 0.6667, 0.6667, 0.4431], ["Ga", 0.8333, 1.0, 0.4431], ["Ga", 0.6667, 0.1667, 0.4431], ["Ga", 0.8333, 0.5, 0.4431], ["Ga", 0.0, 0.8333, 0.4431], ["Ga", 1.0, 0.3333, 0.4431], ["N", 0.0, 0.5, 0.4291], ["N", 0.1667, 0.8333, 0.4291], ["N", 0.0, 0.0, 0.4291], ["N", 0.1667, 0.3333, 0.4291], ["N", 0.3333, 0.6667, 0.4291], ["N", 0.3333, 0.1667, 0.4291], ["N", 0.5, 0.5, 0.4291], ["N", 0.6667, 0.8333, 0.4291], ["N", 0.5, 0.0, 0.4291], ["N", 0.6667, 0.3333, 0.4291], ["N", 0.8333, 0.6667, 0.4291], ["N", 0.8333, 0.1667, 0.4291], ["Ga", 0.0, 0.5, 0.3863], ["Ga", 0.1667, 0.8333, 0.3863], ["Ga", 0.0, 0.0, 0.3863], ["Ga", 0.1667, 0.3333, 0.3863], ["Ga", 0.3333, 0.6667, 0.3863], ["Ga", 0.3333, 0.1667, 0.3863], ["Ga", 0.5, 0.5, 0.3863], ["Ga", 0.6667, 0.8333, 0.3863], ["Ga", 0.5, 0.0, 0.3863], ["Ga", 0.6667, 0.3333, 0.3863], ["Ga", 0.8333, 0.6667, 0.3863], ["Ga", 0.8333, 0.1667, 0.3863], ["N", 0.1667, 0.6667, 0.3723], ["N", 0.3333, 1.0, 0.3723], ["N", 0.1667, 0.1667, 0.3723], ["N", 0.3333, 0.5, 0.3723], ["N", 0.5, 0.8333, 0.3723], ["N", 0.5, 0.3333, 0.3723], ["N", 0.6667, 0.6667, 0.3723], ["N", 0.8333, 1.0, 0.3723], ["N", 0.6667, 0.1667, 0.3723], ["N", 0.8333, 0.5, 0.3723], ["N", 0.0, 0.8333, 0.3723], ["N", 1.0, 0.3333, 0.3723], ["H", 0.3333, 1.0, 0.35], ["H", 0.1667, 0.1667, 0.35], ["H", 0.3333, 0.5, 0.35], ["H", 0.5, 0.8333, 0.35], ["H", 0.6667, 0.6667, 0.35], ["H", 0.6667, 0.1667, 0.35], ["H", 0.8333, 0.5, 0.35], ["H", 0.0, 0.8333, 0.35], ["H", 1.0, 0.3333, 0.35], ["Ga", 0.9931, 0.4962, 0.9978], ["Ga", 0.1656, 0.8281, 0.0026], ["Ga", 0.0005, 0.9979, 0.0018], ["Ga", 0.1665, 0.3308, 0.9993], ["Ga", 0.3307, 0.6597, 0.0004], ["Ga", 0.3327, 0.1625, 0.0013], ["Ga", 0.5016, 0.4944, 0.9987], ["Ga", 0.6684, 0.8358, 0.0003], ["Ga", 0.4954, 0.994, 0.0013], ["Ga", 0.6628, 0.3272, 0.9989], ["Ga", 0.833, 0.6662, 1.0], ["Ga", 0.8324, 0.1643, 0.9983], ["N", 0.1624, 0.6579, 0.0141], ["N", 0.3315, 0.9962, 0.0156], ["N", 0.167, 0.1658, 0.0145], ["N", 0.3352, 0.4948, 0.0133], ["N", 0.498, 0.828, 0.0143], ["N", 0.4999, 0.3301, 0.0141], ["N", 0.665, 0.6653, 0.0132], ["N", 0.8345, 0.0013, 0.0143], ["N", 0.6661, 0.1629, 0.0133], ["N", 0.8288, 0.4965, 0.0133], ["N", 0.9983, 0.8302, 0.0149], ["N", 0.9985, 0.3322, 0.0126], ["Ga", 0.1657, 0.6646, 0.0567], ["Ga", 0.3334, 0.9999, 0.0575], ["Ga", 0.167, 0.1671, 0.0569], ["Ga", 0.3339, 0.499, 0.0563], ["Ga", 0.4998, 0.8325, 0.0568], ["Ga", 0.5005, 0.3334, 0.0566], ["Ga", 0.6662, 0.6664, 0.0562], ["Ga", 0.8334, 0.0008, 0.0568], ["Ga", 0.6672, 0.1666, 0.0563], ["Ga", 0.8329, 0.4995, 0.0562], ["Ga", 0.9994, 0.8328, 0.0572], ["Ga", 0.9997, 0.3334, 0.0558], ["N", 0.0, 0.5, 0.0708], ["N", 0.1667, 0.8333, 0.0708], ["N", 0.0, 0.0, 0.0708], ["N", 0.1667, 0.3333, 0.0708], ["N", 0.3333, 0.6667, 0.0708], ["N", 0.3333, 0.1667, 0.0708], ["N", 0.5, 0.5, 0.0708], ["N", 0.6667, 0.8333, 0.0708], ["N", 0.5, 0.0, 0.0708], ["N", 0.6667, 0.3333, 0.0708], ["N", 0.8333, 0.6667, 0.0708], ["N", 0.8333, 0.1667, 0.0708], ["Ga", 0.0, 0.5, 0.1136], ["Ga", 0.1667, 0.8333, 0.1136], ["Ga", 0.0, 0.0, 0.1136], ["Ga", 0.1667, 0.3333, 0.1136], ["Ga", 0.3333, 0.6667, 0.1136], ["Ga", 0.3333, 0.1667, 0.1136], ["Ga", 0.5, 0.5, 0.1136], ["Ga", 0.6667, 0.8333, 0.1136], ["Ga", 0.5, 0.0, 0.1136], ["Ga", 0.6667, 0.3333, 0.1136], ["Ga", 0.8333, 0.6667, 0.1136], ["Ga", 0.8333, 0.1667, 0.1136], ["N", 0.1667, 0.6667, 0.1276], ["N", 0.3333, 1.0, 0.1276], ["N", 0.1667, 0.1667, 0.1276], ["N", 0.3333, 0.5, 0.1276], ["N", 0.5, 0.8333, 0.1276], ["N", 0.5, 0.3333, 0.1276], ["N", 0.6667, 0.6667, 0.1276], ["N", 0.8333, 1.0, 0.1276], ["N", 0.6667, 0.1667, 0.1276], ["N", 0.8333, 0.5, 0.1276], ["N", 0.0, 0.8333, 0.1276], ["N", 1.0, 0.3333, 0.1276], ["Ga", 0.1667, 0.6667, 0.1704], ["Ga", 0.3333, 1.0, 0.1704], ["Ga", 0.1667, 0.1667, 0.1704], ["Ga", 0.3333, 0.5, 0.1704], ["Ga", 0.5, 0.8333, 0.1704], ["Ga", 0.5, 0.3333, 0.1704], ["Ga", 0.6667, 0.6667, 0.1704], ["Ga", 0.8333, 1.0, 0.1704], ["Ga", 0.6667, 0.1667, 0.1704], ["Ga", 0.8333, 0.5, 0.1704], ["Ga", 0.0, 0.8333, 0.1704], ["Ga", 1.0, 0.3333, 0.1704], ["N", 0.0, 0.5, 0.1843], ["N", 0.1667, 0.8333, 0.1843], ["N", 0.0, 0.0, 0.1843], ["N", 0.1667, 0.3333, 0.1843], ["N", 0.3333, 0.6667, 0.1843], ["N", 0.3333, 0.1667, 0.1843], ["N", 0.5, 0.5, 0.1843], ["N", 0.6667, 0.8333, 0.1843], ["N", 0.5, 0.0, 0.1843], ["N", 0.6667, 0.3333, 0.1843], ["N", 0.8333, 0.6667, 0.1843], ["N", 0.8333, 0.1667, 0.1843], ["Ga", 0.0, 0.5, 0.2271], ["Ga", 0.1667, 0.8333, 0.2271], ["Ga", 0.0, 0.0, 0.2271], ["Ga", 0.1667, 0.3333, 0.2271], ["Ga", 0.3333, 0.6667, 0.2271], ["Ga", 0.3333, 0.1667, 0.2271], ["Ga", 0.5, 0.5, 0.2271], ["Ga", 0.6667, 0.8333, 0.2271], ["Ga", 0.5, 0.0, 0.2271], ["Ga", 0.6667, 0.3333, 0.2271], ["Ga", 0.8333, 0.6667, 0.2271], ["Ga", 0.8333, 0.1667, 0.2271], ["N", 0.1667, 0.6667, 0.2411], ["N", 0.3333, 1.0, 0.2411], ["N", 0.1667, 0.1667, 0.2411], ["N", 0.3333, 0.5, 0.2411], ["N", 0.5, 0.8333, 0.2411], ["N", 0.5, 0.3333, 0.2411], ["N", 0.6667, 0.6667, 0.2411], ["N", 0.8333, 1.0, 0.2411], ["N", 0.6667, 0.1667, 0.2411], ["N", 0.8333, 0.5, 0.2411], ["N", 0.0, 0.8333, 0.2411], ["N", 1.0, 0.3333, 0.2411], ["H", 0.3333, 1.0, 0.2634], ["H", 0.1667, 0.1667, 0.2634], ["H", 0.3333, 0.5, 0.2634], ["H", 0.5, 0.8333, 0.2634], ["H", 0.6667, 0.6667, 0.2634], ["H", 0.6667, 0.1667, 0.2634], ["H", 0.8333, 0.5, 0.2634], ["H", 0.0, 0.8333, 0.2634], ["H", 1.0, 0.3333, 0.2634], ["Mg", 0.7384, 0.504, 0.7415], ["O", 0.5843, 0.8052, 0.8102], ["Mg", 0.0053, 0.6823, 0.9377], ["O", 0.0849, 0.1582, 0.9047], ["La", 0.0313, 0.7104, 0.6871], ["O", 0.7769, 0.5185, 0.9014], ["O", 0.3567, 0.5075, 0.7004], ["La", 0.4826, 0.1739, 0.6941], ["O", 0.3028, 0.0419, 0.9081], ["O", 0.7858, 0.4037, 0.7712], ["O", 0.3378, 0.6785, 0.6538], ["O", 0.3336, 0.1814, 0.6553], ["Mg", 0.3223, 0.8105, 0.9434], ["Mg", 0.799, 0.3027, 0.9341], ["Mg", 0.1491, 0.8372, 0.819], ["Mg", 0.6565, 0.5188, 0.6748], ["Mg", 0.3794, 0.4826, 0.8645], ["O", 0.9105, 0.3388, 0.8945], ["La", 0.9895, 0.2124, 0.8599], ["O", 0.8338, 0.1614, 0.9566], ["O", 0.2503, 0.1639, 0.7887], ["O", 0.7983, 0.5416, 0.8391], ["Mg", 0.0128, 0.9782, 0.8133], ["O", 0.8333, 0.662, 0.654], ["O", 0.6867, 0.8576, 0.9599], ["Mg", 0.8907, 0.1299, 0.7657], ["O", 0.0267, 0.5254, 0.6543], ["Mg", 0.998, 0.1501, 0.9434], ["O", 0.0072, 0.9972, 0.9612], ["O", 0.6566, 0.3483, 0.6558], ["O", 0.8357, 0.6722, 0.9591], ["Mg", 0.1731, 0.0158, 0.6732], ["La", 0.5973, 0.8172, 0.8636], ["Mg", 0.1301, 0.0178, 0.8892], ["Mg", 0.716, 0.3779, 0.8129], ["O", 0.1629, 0.3355, 0.6545], ["O", 0.1586, 0.3207, 0.9587], ["O", 0.5041, 0.023, 0.6534], ["Mg", 0.351, 0.8513, 0.6691], ["O", 0.6518, 0.3162, 0.9581], ["La", 0.329, 0.2966, 0.9244], ["O", 0.165, 0.6922, 0.9132], ["O", 0.5033, 0.8555, 0.7003], ["La", 0.1293, 0.4763, 0.9253], ["O", 0.5756, 0.4019, 0.7143], ["O", 0.996, 0.989, 0.6541], ["O", 0.4414, 0.8575, 0.7615], ["O", 0.3756, 0.4306, 0.758], ["O", 0.7402, 0.06, 0.8532], ["O", 0.3561, 0.9224, 0.8185], ["Mg", 0.6439, 0.9918, 0.6721], ["Mg", 0.1577, 0.5755, 0.8318], ["O", 0.0551, 0.864, 0.7854], ["Mg", 0.8527, 0.8417, 0.9393], ["O", 0.2825, 0.9425, 0.7062], ["O", 0.1878, 0.8608, 0.6518], ["O", 0.438, 0.3323, 0.8801], ["La", 0.2033, 0.3542, 0.7962], ["La", 0.9844, 0.1349, 0.6919], ["O", 0.4705, 0.8409, 0.9088], ["O", 0.8811, 0.5209, 0.7155], ["O", 0.9833, 0.8841, 0.7084], ["O", 0.9651, 0.4902, 0.9569], ["La", 0.1807, 0.008, 0.7479], ["La", 0.5188, 0.6723, 0.9311], ["Mg", 0.7454, 0.9999, 0.8126], ["O", 0.4822, 0.9785, 0.9614], ["Mg", 0.9203, 0.4867, 0.8641], ["La", 0.3751, 0.1914, 0.8379], ["O", 0.9533, 0.1137, 0.805], ["Mg", 0.5021, 0.6808, 0.676], ["O", 0.825, 0.1474, 0.6555], ["La", 0.8695, 0.7383, 0.8719], ["La", 0.8427, 0.346, 0.6798], ["O", 0.6987, 0.6447, 0.7561], ["Mg", 0.6746, 0.2241, 0.7526], ["Mg", 0.3322, 0.3539, 0.6715], ["O", 0.8163, 0.9891, 0.7343], ["Mg", 0.4371, 0.3005, 0.7701], ["Mg", 0.1896, 0.5127, 0.6775], ["O", 0.0432, 0.3617, 0.7044], ["O", 0.6677, 0.844, 0.6529], ["O", 0.6708, 0.6891, 0.6989], ["O", 0.2048, 0.5864, 0.7903], ["O", 0.6799, 0.1517, 0.713], ["O", 0.997, 0.3963, 0.8371], ["O", 0.737, 0.8095, 0.9033], ["Mg", 0.8019, 0.8058, 0.7304], ["O", 0.5362, 0.3832, 0.8061], ["O", 0.4693, 0.1492, 0.7567], ["Mg", 0.4847, 0.131, 0.9384], ["O", 0.5001, 0.5097, 0.6528], ["Mg", 0.6962, 0.4962, 0.9415], ["O", 0.6961, 0.0905, 0.7776], ["O", 0.1326, 0.9763, 0.8478], ["O", 0.345, 0.658, 0.8492], ["O", 0.2117, 0.1881, 0.708], ["Mg", 0.6443, 0.9989, 0.9384], ["Mg", 0.4822, 0.0174, 0.7851], ["O", 0.3261, 0.6499, 0.96], ["O", 0.8313, 0.8527, 0.8332], ["Mg", 0.6334, 0.4389, 0.8683], ["Mg", 0.5198, 0.547, 0.7277], ["O", 0.0879, 0.6896, 0.8502], ["O", 0.3296, 0.4957, 0.9049], ["O", 0.6206, 0.2614, 0.8482], ["O", 0.0609, 0.2979, 0.7561], ["O", 0.1779, 0.6485, 0.7132], ["Mg", 0.3918, 0.7532, 0.7999], ["La", 0.0361, 0.498, 0.7501], ["Mg", 0.8167, 0.8167, 0.6694], ["Mg", 0.3439, 0.8086, 0.726], ["Mg", 0.6222, 0.9585, 0.7369], ["Mg", 0.1659, 0.9759, 0.9444], ["O", 0.6366, 0.1428, 0.9141], ["O", 0.1651, 0.82, 0.9627], ["Mg", 0.6977, 0.1855, 0.8752], ["Mg", 0.2266, 0.3646, 0.7275], ["La", 0.2948, 0.8386, 0.8769], ["O", 0.0142, 0.8502, 0.9135], ["La", 0.6684, 0.6426, 0.8066], ["O", 0.332, 0.1463, 0.9613], ["O", 0.587, 0.5997, 0.8581], ["O", 0.5173, 0.4857, 0.9572], ["O", 0.2328, 0.3139, 0.8439]]}, "definitions": "The barrier for holes is the channel's valence edge less the insulator's, and that for electrons is the insulator's conduction edge less the channel's. By our own rule, the glass's valence edge passes over one filled level for every 20 anions, which in oxides usually puts it 0.2 to 0.7 eV under the highest, and with nitrogen can put it further. Its conduction edge passes over up to as many empty levels that are spread over fewer than ten atoms.", "run_times": ["r²SCAN and HSE06 on the channel's crystal (4 atoms): 11 s on 16 vCPUs (Intel Xeon).", "melt, quench and vibrations of the glass with PET-MAD, 6 runs (114 atoms): 1,351 to 1,488 s each on 4 vCPUs (Intel Xeon).", "r²SCAN relaxation of the glass in the DFT code, 6 runs (114 atoms): 117 to 315 s each on 16 vCPUs (AMD EPYC, Intel Xeon).", "levels of the glass in the DFT code, once with HSE06 and twice with dielectric-dependent PBE0, 6 runs (114 atoms): 293 to 577 s each on 16 vCPUs (AMD EPYC, Intel Xeon).", "melt and quench of the insulator on the channel with PET-MAD, 10 runs (293 atoms): 881 to 1,518 s each on 16 vCPUs (AMD EPYC, Intel Xeon).", "r²SCAN relaxation of the stack in the DFT code, 10 runs (383 atoms): 364 to 994 s each on 16 vCPUs (AMD EPYC, Intel Xeon)."]}